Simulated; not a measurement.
{"formula": "Zr2RhAs", "space_group": "Amm2", "property": "relaxed structure and formation energy", "method": {"name": "r²SCAN", "program": "dft", "known_error": "On compounds other than oxides and halides in our tests, it missed measured formation enthalpies by 0.06 eV per atom and volumes by 1.6% on average. Its competing phases and elements may have used any of our builds. Put on one zero, their energies agreed within 0.13 meV per atom in nine of ten, but about one magnetic run in fifty ended in another state."}, "notes": ["A learned potential took the relaxation's first steps, and DFT finished it. No distortion of lower symmetry was looked for, except any that an order of spins or orbitals brings, so the crystal may be unstable against one.", "The hull is built from a list of measured and predicted phases of these elements, in the same method. Most of those were relaxed by a learned potential and then loosely by DFT, which in a few left the potential's cell as it was.", "In our tests the cohesive energies of 22 transition metals missed by 0.4 eV per atom on average, and a compound carries its elements' errors in proportion.", "The states at the Fermi level are averaged over about 0.1 eV.", "A label such as Zr1 counts that element's sites, in the structure's order.", "The formation energy is relative to ω-Zr (lower in r²SCAN than its usual form), fcc Rh and black As (not its usual form).", "Our list of phases has no other structure of this formula, so none was compared."], "structure": {"cell": {"a": 4.002, "b": 3.637, "c": 10.231}, "sites": [["Zr", "2a", 0, 0, 0], ["Zr", "2b", 0.5, 0, 0.289], ["Rh", "2a", 0, 0, 0.7305], ["As", "2b", 0.5, 0, 0.5624]], "relaxed_in": "r²SCAN", "before_relaxation": {"source": "a calculated one from the Alexandria database", "space_group": "Amm2", "cell": {"a": 4.026, "b": 3.634, "c": 10.323}, "sites": [["Zr", "2a", 0, 0, 0], ["Zr", "2b", 0.5, 0, 0.2928], ["Rh", "2a", 0, 0, 0.7282], ["As", "2b", 0.5, 0, 0.5628]]}}, "values": {"formation_energy_eV_per_atom": -1.015, "energy_above_hull_meV_per_atom": 87, "cohesive_energy_eV_per_atom": 5.94, "band_gap_eV": 0.0, "states_at_fermi_level_per_eV_per_atom": 0.77, "unenhanced_sommerfeld_coefficient_mJ_per_K2_per_mol_of_atoms": 1.82, "density_g_per_cm3": 8.03, "volume_Å3_per_atom": 18.62, "magnetic_order": "none", "dimensions_of_bonding": 3, "is_polar": true, "nearest_neighbours_Å": {"Rh–As": 2.64, "Zr–Rh": 2.76}, "neighbours": {"Zr1": "3 Rh (1 at 2.76 and 2 at 2.98 Å), 4 As at 2.78 Å and 8 Zr (4 at 3.46, 2 at 3.57 and 2 at 3.64 Å)", "Zr2": "4 Rh at 2.77 Å, 3 As (1 at 2.80 and 2 at 2.95 Å) and 8 Zr (4 at 3.46, 2 at 3.57 and 2 at 3.64 Å)", "Rh": "2 As at 2.64 Å and 7 Zr (1 at 2.76, 4 at 2.77 and 2 at 2.98 Å)", "As": "2 Rh at 2.64 Å and 7 Zr (4 at 2.78, 1 at 2.80 and 2 at 2.95 Å)"}, "shortest_distances_of_other_pairs_Å": {"Rh–Rh": 3.64}, "lowest_mixture_of_other_formulas": [{"formula": "ZrAs", "space_group": "P6_3/mmc", "share_of_atoms": 0.5, "formation_energy_eV_per_atom": -1.332, "structure_is_from": "the Materials Project"}, {"formula": "ZrRh", "space_group": "Pnma", "share_of_atoms": 0.5, "formation_energy_eV_per_atom": -0.871, "structure_is_from": "the Materials Project"}], "energy_above_that_mixture_meV_per_atom": 87}, "notes_on_the_results": {"notes": ["Through its 4 As, Zr1 shares edges with 6 Zr, and corners with 12 Zr (Zr–As–Zr 77 to 153°). Through its 3 As, Zr2 shares edges with 2 Zr, and corners with 14 Zr (Zr–As–Zr 76 to 142°). That count leaves out Rh.", "No lower state came from starting with parallel or opposed spins."]}, "run_times": {"relaxation_and_ground_state": ["The learned potential PET-MAD, first guess at the structure, which DFT may not use (4 atoms): 15 s on 4 vCPUs (AMD EPYC).", "r²SCAN single point, 10 runs: from 9 s (4 atoms, 480 k-points, light settings) to 32 s (8 atoms, 240 k-points, spin-polarised, light settings) on 4 vCPUs (Intel Xeon), summing to 2.9 min.", "r²SCAN single point, 2 runs (8 atoms, 270 k-points, spin-polarised, light settings): 17 to 35 s each on 16 vCPUs (Intel Xeon).", "r²SCAN relaxation (4 atoms, 480 k-points, 5 steps): 28 s on 4 vCPUs (Intel Xeon).", "r²SCAN relaxation (4 atoms, 3,024 k-points, 6 steps): 27 s on 16 vCPUs (Intel Xeon).", "r²SCAN single point with band energies (4 atoms, 576 k-points, bands at 481 k-points): 48 s on 4 vCPUs (Intel Xeon).", "Together these used 39 vCPU-minutes."]}}